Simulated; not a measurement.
{"formula": "CsTiW2O8", "space_group": "C2/m", "property": "band gap", "method": {"name": "HSE06, without phonons or spin–orbit coupling, but for the values that name the coupling", "program": "dft", "known_error": "In our tests on seven magnetic oxides of Ti or V, HSE06's gap was 0.9 to 2.2 eV wider than the measured one."}, "notes": ["Whether the gap is direct is judged in the zone of the magnetic cell, which is twice as large as the crystal's primitive cell and folds its bands.", "HSE06 can hold up moments and open a false gap in a compound that is really a metal, as many with one d electron or a mixed valence are.", "That is with the moments along c, and is only an estimate, since a magnet's band edges may be other states in the two methods.", "The remaining notes are on the crystal's structure and ground state.", "r²SCAN+U can choose the wrong magnetic order, or give one to a crystal that really has none.", "A U can give moments to a compound with one d electron that really has none, as it does the metal SrVO₃, and VO₂, whose ions really pair.", "With a U, an order of the d orbitals can distort a crystal far more than it really does."], "caution": "The crystal's structure or ground state is in some doubt; see the notes after the results.", "values": {"band_gap_eV": 2.1, "gap_type": "indirect", "least_direct_gap_eV": 2.21, "band_gap_with_spin_orbit_eV": 2.09, "sizes_of_the_largest_moments_within_atomic_spheres_μB": {"Ti": 0.68}}, "structure": {"cell": {"a": 9.996, "b": 5.802, "c": 8.091, "beta": 90.58}, "sites": [["Cs", "2a", 0, 0, 0], ["Ti", "2c", 0, 0, 0.5], ["W", "4i", 0.3307, 0, 0.7171], ["O", "4i", 0.1573, 0, 0.6532], ["O", "4i", 0.3373, 0, 0.9321], ["O", "8j", 0.0865, 0.2472, 0.3544]], "relaxed_in": "r²SCAN+U (U = 1.4 eV on Ti and 3 eV on W)", "starting_structure": "a calculated one from the Open Quantum Materials Database"}, "ground_state": {"method": "r²SCAN+U", "program": "dft", "energy_above_hull_meV_per_atom": 70, "band_gap_eV": 1.3, "band_gap_with_spin_orbit_eV": 1.29, "magnetic_order": "antiferromagnetic"}, "notes_on_the_results": {"notes": ["The gap with spin–orbit coupling is HSE06's, less the 0.01 eV that the coupling takes from the gap in r²SCAN+U on this structure.", "The remaining notes are on the crystal's structure and ground state.", "The crystal's relaxation began in space group P-3m1 with 12 atoms in the primitive cell, and didn't keep that symmetry.", "The lowest calculated mixture of competing phases rests on the fitted energy of W, with which that metal's compounds are usually off by 0.1 eV for each of its atoms, and seldom by over 0.3. Alloys and other metal-rich compounds of W are left out in r²SCAN+U, and one of them might lower the mixture.", "The pattern of the opposed spins is in doubt, since the order that was lowest in rougher runs seems to lack a change of structure by which the ground state gained."]}, "run_times": {"this_property": ["HSE06 single point with band energies (24 atoms, 18 k-points, bands at 6 k-points, spin-polarised): 1.9 min on 16 vCPUs (Intel Xeon)."]}}